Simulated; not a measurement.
{"formula": "Pd2HfAl", "space_group": "Fm-3m", "property": "vacancy", "of": {"defect": "Al vacancy", "ends_as": "Pd on Al's site beside a vacancy of Pd", "charge": 0}, "method": {"name": "r²SCAN supercell, relaxed in a fixed cell", "program": "dft", "known_error": "In 25 pure metals the vacancy's energy was 0.3 eV from the measured one on average and up to 1.1 eV off; no alloy or metallic compound was checked, and of magnetic compounds only two oxides, whose O vacancies were 0.3 and 0.9 eV too high."}, "notes": ["It is in a supercell of 64 atoms that repeats every 11.1 Å.", "In the compound the chemical potential of Al is at most its element's, and wherever it is lower, the vacancy costs less by as much.", "The values leave out spin–orbit coupling."], "values": {"formation_energy_with_its_atom_put_in_its_element_eV": 1.36, "the_same_with_no_atom_moved_eV": 2.52, "element_as": "fcc Al (space group Fm-3m)", "change_of_net_moment_muB": 0.0}, "structure": {"cell": {"a": 6.386}, "sites": [["Pd", "8c", 0.25, 0.25, 0.25], ["Hf", "4a", 0, 0, 0], ["Al", "4b", 0.5, 0.5, 0.5]], "relaxed_in": "r²SCAN", "starting_structure": "a calculated one from the Materials Project"}, "ground_state": {"method": "r²SCAN", "program": "dft", "energy_above_hull_meV_per_atom": 0, "magnetic_order": "none"}, "notes_on_the_results": {"notes": ["Relaxing moves the nearest atoms: 8 Pd by between 2.68 Å inwards and 0.71 Å outwards; 6 Hf by 0.23 to 0.35 Å inwards. One Pd atom moves into the empty site and leaves its own, so the defect is an antisite beside a vacancy of Pd. The distances that shorten by 0.4 Å or more, to under 3.6 Å, are 3 Hf–Pd from 5.29 to 2.91 Å, 6 Hf–Hf from 4.52 to 3.29 Å, 3 Pd–Pd from 4.52 to 2.80 Å and 1 Pd–Pd from 5.53 to 3.39 Å.", "The final run's finer k-points raised the vacancy's energy by 0.16 eV, which is included. One Pd lies 5.3 Å away, about as far as the supercell reaches, yet its bond to one Pd, which is 4.5 Å from the defect, goes from 3.19 to 3.43 Å. So the distortion may be that of the defect and its copies together, and a lone one's may differ. Those distances are from the nearer of the moved atom's old and new sites. A learned potential (PET-OMat) gave DFT its first guess. It also pushed the atoms around this vacancy to look for other minima, and the lowest that it reached in that way led DFT to a higher form. The potential also relaxed nearby atoms of other elements into the empty site. Only its lowest result was a further starting structure for DFT, with one Pd moved in from 2.8 Å away. That led to the lowest form. A form with the site still empty could persist behind a barrier, which wasn't calculated. Such a search can miss a still lower form. Also relaxed: the same site from a pushed guess, 1.05 eV higher (its largest move is Pd's 0.59 Å); the same site from its first guess, 1.18 eV higher (its largest move is Hf's 0.06 Å). Part of that comparison is only on the relaxation's coarser k-points."]}, "run_times": {"this_property": ["The learned potential PET-OMat, relaxations of a supercell with a vacancy (63 atoms, 1 defect position): 53 s on 16 vCPUs (AMD EPYC).", "r²SCAN relaxation in a fixed cell, 2 runs (63 atoms, 3×3×3 k-mesh, 4 steps): 18 to 61 s each on 16 vCPUs (AMD EPYC).", "r²SCAN single point, 6 runs (63 atoms): from 14 s (3×3×3 k-mesh) to 2.8 min (6×6×6 k-mesh) on 16 vCPUs (AMD EPYC), summing to 6.9 min.", "r²SCAN single point, 4 runs: from 2 s (4 atoms, 432 k-points) to 15 min (63 atoms, 3×3×3 k-mesh, spin-polarised) on 4 vCPUs (Intel Xeon), summing to 26 min.", "r²SCAN single point (63 atoms, 6×6×6 k-mesh): 8.1 min on 16 vCPUs (Intel Xeon).", "r²SCAN relaxation in a fixed cell, 2 runs (3×3×3 k-mesh): 6.0 min (63 atoms, 6 steps) and 19 min (64 atoms, 8 steps) on 4 vCPUs (Intel Xeon).", "Together these used 8.0 vCPU-hours.", "Its runs, timed or not, include those on the perfect crystal, but not any shared ones behind its element's energy.", "Besides those, the learned potential PET-OMat, relaxations with an atom of another element moved into the empty site: 7 min on 16 vCPUs (AMD EPYC), for 64 vacancies at once."]}}